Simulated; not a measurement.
{"material": "amorphous Hf₅₅Sr₂₅La₂₀ oxide", "family": "amorphous high-κ oxides", "design": {"base": "Hf", "second": "Sr", "second_percent": 25, "third": "La", "third_percent": 20, "fourth": null, "fourth_percent": 0, "nitrogen": 0}, "nominal_atomic_percent": {"Hf": 20.75, "La": 7.55, "O": 62.26, "Sr": 9.43}, "method": "One cell of this glass, which learned potentials quenched from the melt and DFT then relaxed. One cell's values scatter about the glass's. Springs kept the hot anions from pairing. So fast a quench leaves more disorder than a real glass has, and the composition may really crystallise or unmix. VASP then calculated the cells in r²SCAN+rVV10 at one k-point, without spin. A cell counts as relaxed if no force is over 0.15 eV/Å. A learned potential proposes how the ions follow a strain or a field, and directions in which it slides are pinned. That can leave one cell's modulus a fifth too high. The moduli are Voigt's averages, an upper bound. Neighbours are counted within 1.32 times the cation's usual distance to its three nearest anions, and their means are over the cations. The mean bond length averages each kind of bond's median. The formation energy is from the elements' crystals and molecules, whose runs had their own cutoff and k-meshes, with no correction. The electrons' responses are plain r²SCAN's. The spectrum is of independent electrons on a finer mesh, with the empty bands raised by HSE06's shift. Tauc's line is fitted where α is 30,000 to 200,000 per cm, and no gap is given where it ends well below the cells' lowest transitions. The index is at 633 nm, from ε∞ in a finite field, with that spectrum's dispersion.", "check_against_measurements": {"summary": "Against measurements on dense films and bulk glasses of oxides and oxynitrides, this method's mean error, and its root-mean-square error in a change, were: density 1% low and 5% (45 cases); Young's modulus 18% low and 21% (29 cases); index 1% high and 3% (34 cases); dielectric constant κ 3% low and 37% (76 cases); Tauc gap 13% low and 23% (31 cases, and 1 with no value). Over amorphous materials of all sorts, they were 1% high and 2% for 50 bond lengths, and 1% high and 13% for 53 coordination numbers. No formation energy or thermal conductivity was compared.", "properties": {"density": {"bar": "met", "least_change_taken_as_resolved": "12%"}, "Young's modulus": {"bar": "missed, with an error in a change of 21% (23% among films), against a bar of 11% and 64% for predicting no change", "least_change_taken_as_resolved": "26%"}, "refractive index": {"bar": "missed, with an error in a change of 4.1% among films, against a bar of 3.5% and 19% for predicting no change", "least_change_taken_as_resolved": "7%"}, "dielectric constant κ": {"bar": "missed, with an error in a change of 37% (45% among films), against a bar of 15% and 90% for predicting no change", "least_change_taken_as_resolved": "57%"}, "Tauc gap": {"bar": "missed, with an error in a change of 23%, against a bar of 9% and 39% for predicting no change", "least_change_taken_as_resolved": "26%"}, "mean bond length": {"bar": "missed, with an error in a change of 2.7% among films, against a bar of 2% and 22% for predicting no change", "least_change_taken_as_resolved": "4%"}, "mean coordination number": {"bar": "missed, with an error in a change of 13% (15% among films), against a bar of 10% and 69% for predicting no change", "least_change_taken_as_resolved": "17%"}}}, "atoms_in_the_cell": {"Hf": 21, "La": 8, "O": 64, "Sr": 10}, "density_g_per_cm3": 7.364, "youngs_modulus_gpa": 101.797, "mean_coordination": 6.359, "mean_bond_length_angstrom": 2.29, "formation_energy_ev_per_atom": -3.659, "static_dielectric_constant": 18.964, "refractive_index": 1.984, "tauc_gap_ev": 5.362, "bulk_modulus_gpa": 97.609, "shear_modulus_gpa": 38.38, "electronic_dielectric_constant": 3.827, "hse06_gap_between_levels_at_gamma_ev": 4.734, "failures": [], "structure_from_the_learned_potential": {"cubic_cell_side_angstrom": 11.531, "positions_angstrom": {"Hf": [[1.989, 5.411, 9.319], [11.421, 7.211, 3.47], [0.487, 10.023, 1.884], [6.282, 2.383, 1.609], [3.057, 0.648, 2.072], [6.328, 8.833, 0.091], [1.894, 11.16, 9.748], [9.565, 0.584, 2.457], [6.733, 11.498, 10.062], [5.294, 0.394, 7.256], [2.255, 2.825, 7.342], [4.429, 9.221, 9.111], [6.731, 5.244, 4.674], [8.725, 9.904, 8.031], [6.414, 8.654, 6.471], [11.318, 0.813, 7.84], [9.93, 9.772, 5.204], [9.408, 6.574, 6.02], [10.003, 10.727, 10.952], [10.757, 4.354, 8.729], [4.837, 7.541, 3.516]], "La": [[11.268, 5.829, 0.256], [0.501, 2.077, 0.172], [2.639, 4.708, 1.745], [6.095, 5.579, 0.873], [2.19, 6.01, 5.624], [4.626, 2.626, 4.774], [2.577, 10.266, 5.141], [6.498, 11.028, 3.981]], "O": [[6.355, 1.442, 11.339], [3.807, 11.174, 8.664], [5.016, 7.753, 10.506], [11.411, 6.558, 5.499], [5.591, 8.88, 1.881], [4.823, 8.077, 7.522], [10.046, 2.538, 8.166], [6.695, 6.398, 2.952], [4.94, 1.051, 2.566], [4.712, 3.6, 0.807], [9.511, 7.943, 4.401], [0.773, 1.772, 6.415], [7.617, 7.289, 0.174], [0.6, 10.234, 11.402], [1.85, 1.589, 8.906], [7.825, 10.178, 11.312], [9.995, 9.23, 9.559], [4.84, 10.424, 5.886], [0.986, 4.453, 7.611], [2.515, 6.716, 7.913], [8.886, 10.646, 3.734], [6.196, 3.962, 6.122], [2.205, 5.944, 11.286], [6.241, 1.467, 8.722], [4.757, 5.998, 4.898], [9.855, 2.036, 3.81], [6.233, 8.701, 4.425], [0.054, 6.33, 9.446], [2.504, 10.235, 2.233], [0.709, 3.899, 10.201], [7.904, 10.008, 6.09], [10.043, 11.246, 6.744], [2.551, 9.173, 9.78], [9.607, 4.672, 10.381], [2.656, 3.723, 5.451], [6.329, 3.641, 3.348], [6.381, 1.125, 5.638], [9.987, 10.132, 1.42], [7.608, 1.06, 2.41], [8.768, 4.935, 4.897], [1.061, 10.699, 7.866], [1.327, 5.795, 3.399], [11.506, 3.938, 1.45], [6.351, 10.353, 8.277], [2.648, 0.662, 11.477], [2.222, 2.45, 2.027], [11.341, 0.442, 9.87], [0.686, 7.989, 1.741], [7.647, 8.238, 8.181], [7.243, 6.791, 6.046], [10.005, 8.548, 6.892], [5.223, 10.321, 10.734], [3.453, 4.088, 8.71], [3.929, 1.786, 6.856], [9.751, 1.133, 0.442], [7.58, 3.768, 0.866], [3.156, 8.191, 4.422], [0.213, 0.492, 2.352], [10.064, 6.416, 2.284], [2.772, 0.711, 4.128], [4.12, 6.494, 1.921], [0.158, 9.441, 4.099], [8.686, 0.02, 9.349], [9.48, 5.519, 7.69]], "Sr": [[5.066, 5.647, 7.557], [9.284, 4.115, 2.613], [4.181, 2.218, 10.185], [0.759, 2.323, 4.051], [8.929, 6.983, 9.656], [8.317, 8.246, 2.434], [2.931, 8.24, 0.55], [0.553, 8.353, 8.29], [8.458, 2.586, 10.386], [8.413, 2.538, 6.028]]}}, "structure_relaxed_by_dft": {"cubic_cell_side_angstrom": 11.509, "positions_angstrom": {"Hf": [[1.98, 5.377, 9.312], [11.391, 7.213, 3.492], [0.496, 9.985, 1.897], [6.256, 2.39, 1.582], [3.056, 0.601, 2.063], [6.299, 8.839, 0.127], [1.905, 11.133, 9.717], [9.553, 0.567, 2.437], [6.745, 11.463, 10.047], [5.336, 0.42, 7.242], [2.261, 2.821, 7.283], [4.424, 9.202, 9.115], [6.69, 5.257, 4.662], [8.724, 9.893, 8.019], [6.389, 8.672, 6.466], [11.337, 0.824, 7.804], [9.892, 9.758, 5.197], [9.356, 6.571, 6.016], [10.015, 10.692, 10.929], [10.733, 4.359, 8.703], [4.779, 7.578, 3.54]], "La": [[11.229, 5.798, 0.278], [0.518, 2.062, 0.174], [2.618, 4.694, 1.78], [6.06, 5.582, 0.898], [2.187, 6.015, 5.631], [4.614, 2.598, 4.731], [2.553, 10.317, 5.381], [6.481, 11.0, 3.945]], "O": [[6.345, 1.432, 11.313], [3.828, 11.164, 8.657], [5.01, 7.733, 10.504], [11.379, 6.557, 5.522], [5.58, 8.925, 1.927], [4.805, 8.071, 7.522], [10.063, 2.521, 8.135], [6.647, 6.426, 2.965], [4.938, 1.043, 2.558], [4.692, 3.599, 0.768], [9.484, 7.925, 4.399], [0.79, 1.761, 6.344], [7.582, 7.279, 0.194], [0.585, 10.21, 11.372], [1.822, 1.575, 8.828], [7.819, 10.149, 11.295], [9.982, 9.191, 9.538], [4.887, 10.393, 5.922], [0.986, 4.438, 7.593], [2.514, 6.702, 7.927], [8.856, 10.621, 3.709], [6.155, 3.96, 6.1], [2.182, 5.908, 11.278], [6.277, 1.491, 8.703], [4.725, 6.034, 4.914], [9.839, 2.013, 3.808], [6.218, 8.698, 4.423], [0.048, 6.302, 9.418], [2.513, 10.176, 2.077], [0.704, 3.872, 10.183], [7.897, 10.002, 6.077], [10.055, 11.196, 6.748], [2.536, 9.15, 9.748], [9.587, 4.651, 10.358], [2.676, 3.727, 5.419], [6.271, 3.678, 3.306], [6.384, 1.133, 5.61], [9.969, 10.1, 1.417], [7.615, 1.1, 2.382], [8.727, 4.931, 4.88], [1.129, 10.658, 7.755], [1.327, 5.799, 3.42], [0.0, 3.91, 1.489], [6.366, 10.341, 8.276], [2.642, 0.669, 11.418], [2.269, 2.43, 2.037], [11.36, 0.409, 9.818], [0.657, 7.946, 1.729], [7.629, 8.223, 8.163], [7.215, 6.793, 6.032], [9.969, 8.517, 6.881], [5.216, 10.31, 10.726], [3.454, 4.066, 8.674], [3.895, 1.713, 6.806], [9.76, 1.119, 0.415], [7.554, 3.77, 0.839], [3.119, 8.25, 4.494], [0.227, 0.486, 2.339], [10.042, 6.377, 2.309], [2.759, 0.647, 4.109], [4.079, 6.523, 1.944], [0.135, 9.433, 4.073], [8.699, 0.024, 9.344], [9.426, 5.498, 7.68]], "Sr": [[5.084, 5.644, 7.555], [9.244, 4.083, 2.609], [4.187, 2.207, 10.145], [0.752, 2.335, 4.005], [8.882, 6.966, 9.65], [8.295, 8.211, 2.434], [2.881, 8.198, 0.524], [0.543, 8.318, 8.254], [8.446, 2.564, 10.347], [8.41, 2.551, 6.009]]}}, "run_times": ["melt and quench on the learned potential PET-MAD-S 1.6 (with VASP's single points, to correct its pressure), 6 runs (96 to 103 atoms): 7,459 to 9,236 s each on 4 vCPUs (AMD EPYC, Intel Xeon).", "r²SCAN+rVV10 relaxation in VASP, 6 runs (96 to 103 atoms): 685 to 2,712 s each on 16 vCPUs (AMD EPYC).", "r²SCAN response to a field in VASP, 4 runs (96 to 103 atoms): 2,428 to 4,206 s each on 16 vCPUs (AMD EPYC).", "r²SCAN+rVV10 force constants in VASP, 4 runs (96 to 103 atoms): 793 to 4,722 s each on 16 vCPUs (AMD EPYC, Intel Xeon).", "r²SCAN+rVV10 elastic constants in VASP, 6 runs (96 to 103 atoms): 1,624 to 4,011 s each on 16 vCPUs (AMD EPYC).", "HSE06 levels in VASP, 4 runs (96 to 103 atoms): 426 to 1,035 s each on 16 vCPUs (AMD EPYC).", "r²SCAN optical spectrum in VASP, 4 runs (96 to 103 atoms): 1,130 to 2,276 s each on 16 vCPUs (AMD EPYC).", "r²SCAN response to a field in VASP (again, by damped steps, as the Born charges had missed their sum rule) (103 atoms): 1,940 s on 16 vCPUs (Intel Xeon)."]}